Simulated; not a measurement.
{"series": "Cu(iPr-amd)* + H* → Cu* + HiPr-amd* (HiPr-amd is N,N'-diisopropylacetamidine, C8H18N2) (iPr-amd is N,N'-diisopropylacetamidinate, C8H17N2), on the clean faces of conductors", "what_changes": "the face", "about": "These values are gathered from the members' own records, and the series may have further members that aren't given here. A pair of members is compared in the methods that have both. The methods disagree on it if two put it in opposite orders, each by more than any stated margin, and it's otherwise too close to tell if one is within that margin. Signs are counted likewise. A percentage is null where the mean size is within the margin. Agreement between methods doesn't show that they're right.", "quantities": [{"quantity": "the reaction's energy, in eV", "methods_and_checks": ["Plane-wave PAW DFT. rev-vdW-DF2 made the structures and vibrations, from starts that learned potentials proposed, and r²SCAN+rVV10, optB88-vdW and RPBE are single points on those structures. optB88-vdW is close kin to rev-vdW-DF2, so their agreement shows little, and RPBE has no dispersion, so it binds large fragments too weakly. A star marks what is adsorbed. Each fragment is alone in its cell on a clean face, where a film that grows is crowded and rough. Energies are electronic, with no zero-point energy unless they say so. Against 9 binding energies of H, O and small molecules on Ru, Rh and Ir, derived from measurements, the mean absolute error was 0.33 eV (29% of the mean size) in rev-vdW-DF2, 0.49 (43%) in r²SCAN+rVV10, 0.33 (29%) in optB88-vdW and 0.29 (25%) in RPBE. In rev-vdW-DF2, all of them were too strong. RPBE's error is mostly that of NH₃ and two alkanes, which it binds too weakly or not at all. In rev-vdW-DF2, 7 differences between them of over 0.2 eV (0.61 on average) were 25% off, and 100% had the right sign. So rev-vdW-DF2 missed our pass mark (0.2 eV and 25%, with differences under 50% off and 85% right in sign). Trends between faces are barely tested. No measured case had a halogen, a precursor or a large ligand, or was on Mo or a compound. In all 26 whole reactions that were checked against tabulated enthalpies (of metal halides, carbonyls and RuO₄), all four methods put the way from the gaseous precursor to the film too far uphill, by a mean 1.6 to 1.9 eV a molecule (47% to 57% of the mean size). Their spread doesn't show this error, and how it's shared among the steps is unknown."], "members": [{"member": "Cu(111)", "rev-vdW-DF2": -0.01, "r²SCAN+rVV10": 0.24, "optB88-vdW": -0.03, "RPBE": -0.19}, {"member": "η₂-CuAl(001)", "rev-vdW-DF2": 0.21, "r²SCAN+rVV10": 0.45, "optB88-vdW": 0.17, "RPBE": 0.45}, {"member": "θ-CuAl₂(001)", "note": "Cu* moves distant atoms of the slab by up to 0.63 Å, so its energy may include a change of the face itself.", "rev-vdW-DF2": 0.07, "r²SCAN+rVV10": -0.15, "optB88-vdW": 0.08, "RPBE": 0.6}, {"member": "θ-CuAl₂(101)", "rev-vdW-DF2": 0.39, "r²SCAN+rVV10": 0.53, "optB88-vdW": 0.41, "RPBE": -0.12}], "agreement": {"margin": 0.05, "all methods but RPBE": {"on_each_member's_sign": {"agree": 2, "disagree": 1, "too_close_to_tell": 1}, "on_each_pair's_order": {"agree": 5, "disagree": 1}}, "all methods": {"on_each_member's_sign": {"agree": 1, "disagree": 3}, "on_each_pair's_order": {"agree": 2, "disagree": 4}}, "r²SCAN+rVV10 against rev-vdW-DF2": {"on_each_member's_sign": {"agree": 2, "disagree": 1, "too_close_to_tell": 1}, "on_each_pair's_order": {"agree": 5, "disagree": 1}, "mean_difference": 0.103, "mean_absolute_difference_as_percent_of_the_mean_size": 125.0, "mean_absolute_difference_in_changes_between_members_as_percent_of_their_mean_size": 112.7}, "optB88-vdW against rev-vdW-DF2": {"on_each_member's_sign": {"agree": 3, "disagree": 0, "too_close_to_tell": 1}, "on_each_pair's_order": {"agree": 6, "disagree": 0}, "mean_difference": -0.0075, "mean_absolute_difference_as_percent_of_the_mean_size": 13.2, "mean_absolute_difference_in_changes_between_members_as_percent_of_their_mean_size": 15.7}, "RPBE against rev-vdW-DF2": {"on_each_member's_sign": {"agree": 2, "disagree": 1, "too_close_to_tell": 1}, "on_each_pair's_order": {"agree": 3, "disagree": 3}, "mean_difference": 0.02, "mean_absolute_difference_as_percent_of_the_mean_size": 214.7, "mean_absolute_difference_in_changes_between_members_as_percent_of_their_mean_size": 264.2}}}, {"quantity": "the barrier, as the rise from the reactants to the highest of them, the top and the products, in eV", "methods_and_checks": ["Plane-wave PAW DFT. rev-vdW-DF2 made the structures and vibrations, from starts that learned potentials proposed, and r²SCAN+rVV10, optB88-vdW and RPBE are single points on those structures. optB88-vdW is close kin to rev-vdW-DF2, so their agreement shows little, and RPBE has no dispersion, so it binds large fragments too weakly. A star marks what is adsorbed. Each fragment is alone in its cell on a clean face, where a film that grows is crowded and rough. Energies are electronic, with no zero-point energy unless they say so. Against 15 barriers of small molecules on Ru, Rh, Ir and NiAl, derived from measurements (three are those of functionals that match molecular beams, one of them RPBE), the mean absolute error was 0.41 eV (46% of the mean size) in rev-vdW-DF2, 0.50 (55%) in r²SCAN+rVV10, 0.35 (39%) in optB88-vdW and 0.16 (18%) in RPBE. On average rev-vdW-DF2 put the 7 from the gas 0.56 eV (77%) too low, the 5 splittings on the surface 0.29 eV (31%) too low and the 3 recombinations 0.28 eV (22%) too high. In rev-vdW-DF2, 29 differences between them of over 0.2 eV (0.87 on average) were 58% off, and 86% had the right sign. So rev-vdW-DF2 missed our pass mark (0.2 eV and 25%, with differences under 50% off and 85% right in sign). RPBE met it. Trends between faces are barely tested. No measured case had a halogen, a precursor or a large ligand, or was on Mo or a silicide. In all 26 whole reactions that were checked against tabulated enthalpies (of metal halides, carbonyls and RuO₄), all four methods put the way from the gaseous precursor to the film too far uphill, by a mean 1.6 to 1.9 eV a molecule (47% to 57% of the mean size). Their spread doesn't show this error, and how it's shared among the steps is unknown."], "members": [{"member": "Cu(111)", "rev-vdW-DF2": 0.77, "r²SCAN+rVV10": 0.88, "optB88-vdW": 0.81, "RPBE": 0.99}, {"member": "η₂-CuAl(001)", "rev-vdW-DF2": 1.36, "r²SCAN+rVV10": 1.39, "optB88-vdW": 1.49, "RPBE": 1.44}, {"member": "θ-CuAl₂(001)", "note": "Cu* moves distant atoms of the slab by up to 0.63 Å, so its energy may include a change of the face itself. ", "rev-vdW-DF2": 1.39, "r²SCAN+rVV10": 1.38, "optB88-vdW": 1.51, "RPBE": 1.48}, {"member": "θ-CuAl₂(101)", "rev-vdW-DF2": 1.39, "r²SCAN+rVV10": 1.62, "optB88-vdW": 1.45, "RPBE": 1.25}], "agreement": {"margin": 0.05, "all methods but RPBE": {"on_each_member's_sign": {"agree": 4, "disagree": 0}, "on_each_pair's_order": {"agree": 3, "disagree": 1, "too_close_to_tell": 2}}, "all methods": {"on_each_member's_sign": {"agree": 4, "disagree": 0}, "on_each_pair's_order": {"agree": 3, "disagree": 2, "too_close_to_tell": 1}}, "r²SCAN+rVV10 against rev-vdW-DF2": {"on_each_member's_sign": {"agree": 4, "disagree": 0}, "on_each_pair's_order": {"agree": 3, "disagree": 0, "too_close_to_tell": 3}, "mean_difference": 0.09, "mean_absolute_difference_as_percent_of_the_mean_size": 7.7, "mean_absolute_difference_in_changes_between_members_as_percent_of_their_mean_size": 42.3}, "optB88-vdW against rev-vdW-DF2": {"on_each_member's_sign": {"agree": 4, "disagree": 0}, "on_each_pair's_order": {"agree": 3, "disagree": 0, "too_close_to_tell": 3}, "mean_difference": 0.0875, "mean_absolute_difference_as_percent_of_the_mean_size": 7.1, "mean_absolute_difference_in_changes_between_members_as_percent_of_their_mean_size": 17.5}, "RPBE against rev-vdW-DF2": {"on_each_member's_sign": {"agree": 4, "disagree": 0}, "on_each_pair's_order": {"agree": 3, "disagree": 0, "too_close_to_tell": 3}, "mean_difference": 0.0625, "mean_absolute_difference_as_percent_of_the_mean_size": 10.8, "mean_absolute_difference_in_changes_between_members_as_percent_of_their_mean_size": 57.7}}}]}